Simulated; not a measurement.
{"material": "amorphous Ga₂O₃", "defect": "interstitial Ag", "method": "These results are calculated by density functional theory, in the hybrid HSE06 unless a key names another functional. The film is modelled by 6 periodic cells, with no surface, which were chosen from 8 for a low energy and a wide gap. First the learned potential PET-MAD-S 1.6 quenched them from the melt at about 50 K/ps, with springs to keep hot anions from pairing. r²SCAN then aged each by keeping whichever of over 100 local disturbances lowered it, and r²SCAN+rVV10 relaxed it to zero stress. Plain r²SCAN then relaxed its atoms once more. Each site is a random hollow of a cell. The film only relaxes about the defect, and isn't melted or annealed with it, so an impurity that was there during growth may be bonded otherwise. The search can move the defect by a bond or more, and to another place at each charge. Our plane-wave PAW DFT code relaxed each charge at fixed volume and spin, first in r²SCAN (500 eV) from distorted starts and from the neighbouring charges' structures, and then in HSE06 (450 eV) from the best of those, at the k-point (¼, ¼, ¼), with Γ too for the band edges. Spin–orbit coupling and zero-point motion are left out. Charged cells have Kumagai and Oba's correction, and vertical levels that of Gake et al., both in our own code, with the film's dielectric constants from perturbation theory in r²SCAN, at Γ in one to three of its cells.", "known_error": "In our tests, mostly on vacancies, H and main-group guests in oxides and nitrides, a site's thermodynamic level in HSE06 moved by 0.05 eV in VASP at the same structures (root mean square), by 0.2 in a cell four times as large, and by 0.2 with 60% more starts, which moved a mean of six sites by 0.1. Most hardly moved, and a few by 1 eV or more. Those starts moved HSE06's vertical levels by 0.4 eV, and formation energies in both HSE06 and r²SCAN by 0.2, apart from two sites in Si₃N₄. Where we compared them, HSE06's gaps of such cells lay from about 1.5 eV under measured ones (SiO₂ and AlN) to about 1 over (Nb₂O₅), so whether a level near an edge is in a real film's gap isn't settled.", "check_against_measurements": "In HSE06, eleven vertical levels in amorphous oxides were 0.9 eV from measured absorption, photoemission and detrapping energies (root mean square), which misses our bar of 0.6, though an absorption also has the attraction that these leave out. The error in a change was 1.2 eV, against 2.1 for predicting none. HSE06's thermodynamic levels in two silicate glasses failed against redox potentials in melts: under 80% of pairs were in order, and changes were worse than predicting none. A melt compensates each charge and these cells don't, and the errors follow the defect's charge, by about 1 eV for each unit.", "definitions": "A level is the Fermi level at which two relaxed charges are equal in energy, whatever barrier lies between them. A vertical level keeps the atoms of its first charge, and has no attraction between electron and hole. Each method's edges are its own highest filled and lowest empty levels of the same cell with nothing added. They can be tail states, and they and the film's own traps can lie on the miscoordinated atoms that a fast quench leaves. U is the level at which a charge gains an electron less that at which it loses one. It is given only at sites where every carrier is on or beside the defect, and the spin on the Ag changes in both steps with no bond between anions made or broken, so its mean needn't be the difference of the mean levels. A carrier counts as spread if under about half of it lies in a sphere of 15 atoms' volume. So small a cell can't hold a shallow, hydrogen-like state. A state with no unpaired electron is spin-restricted. Each method has its own state of each charge, which is the lowest that it found, except that one with a spread carrier has to be 0.7 eV lower to count, and one with a carrier trapped elsewhere 0.5 eV. Charges that weren't tried can be lower, as the film itself can trap further carriers. A bond is any contact within 0.45 Å of the covalent radii's sum that no third atom bridges at over 80°. Formation energies have the Fermi level at the method's own valence edge, and exchange atoms with fcc Ag. They leave out what the glass itself gained, where undoing the defect shows a gain. If the Ag held all the change, its formal valence would be the charge. An atom's spin or share is that in its Voronoi cell.", "charges_tried": ["+3", "+2", "+1", "0", "−1"], "site": "1 of 6", "place_angstrom": [10.34, 3.38, 2.45], "the_host_cells_atoms_by_number_of_bonds_in_r2scan": {"Ga": {"4": 16, "5": 20, "6": 6}, "O": {"2": 1, "3": 50, "4": 12}}, "structure_before_relaxing_made_from_the_r2scan_host": {"lattice_angstrom": [[11.111, 0.098, 0.059], [0.102, 10.433, 0.263], [0.052, 0.265, 10.515]], "positions_angstrom": {"Ga1": [1.2, 8.9, 10.68], "Ga2": [6.72, 6.31, 1.29], "Ga3": [4.69, 10.46, 4.02], "Ga4": [2.4, 1.36, 5.32], "Ga5": [0.75, 6.71, 3.29], "Ga6": [3.93, 7.1, 3.35], "Ga7": [7.64, 6.76, 4.57], "Ga8": [7.87, 10.58, 6.47], "Ga9": [4.87, 10.24, 7.3], "Ga10": [8.64, 5.41, 9.49], "Ga11": [9.61, 8.95, 4.11], "Ga12": [8.02, 1.93, 9.23], "Ga13": [0.39, 2.63, 6.72], "Ga14": [7.77, 4.08, 3.4], "Ga15": [0.97, 6.97, 7.98], "Ga16": [3.79, 9.96, 0.9], "Ga17": [10.51, 0.43, 1.22], "Ga18": [8.23, 3.24, 6.55], "Ga19": [3.12, 8.26, 6.11], "Ga20": [4.16, 3.68, 3.56], "Ga21": [2.59, 4.76, 1.36], "Ga22": [6.22, 7.37, 7.66], "Ga23": [4.3, 7.14, -0.04], "Ga24": [2.93, 4.66, 9.01], "Ga25": [0.08, 9.61, 6.34], "Ga26": [8.02, 1.29, 3.11], "Ga27": [6.53, 9.09, 2.54], "Ga28": [5.93, 2.19, 5.08], "Ga29": [11.17, 5.56, 0.23], "Ga30": [2.01, 1.66, 2.13], "Ga31": [10.14, 5.52, 5.84], "Ga32": [9.03, 7.78, 7.33], "Ga33": [10.0, 10.26, 9.36], "Ga34": [2.04, 0.91, 8.44], "Ga35": [4.84, 1.81, 9.4], "Ga36": [6.63, 9.51, 9.96], "Ga37": [2.34, 5.07, 5.67], "Ga38": [6.11, 4.3, 9.17], "Ga39": [0.19, 2.93, 9.98], "Ga40": [1.76, 9.59, 3.54], "Ga41": [5.45, 4.99, 6.27], "Ga42": [9.3, 7.79, 1.32], "O43": [0.67, 5.65, 4.84], "O44": [8.42, 4.74, 5.06], "O45": [9.87, 1.63, 9.94], "O46": [1.35, 1.06, 3.73], "O47": [4.57, 8.45, 7.22], "O48": [9.44, 6.3, 0.33], "O49": [6.98, 5.29, 10.53], "O50": [6.32, 3.35, 6.48], "O51": [10.19, 9.11, 7.94], "O52": [9.38, 10.47, 2.79], "O53": [3.31, 0.21, 2.27], "O54": [7.96, 6.62, 8.27], "O55": [5.05, 6.97, 1.65], "O56": [0.92, 10.22, 9.39], "O57": [5.86, 0.36, 5.68], "O58": [6.41, 2.52, 10.02], "O59": [6.35, 0.44, 2.95], "O60": [6.27, 6.57, 5.77], "O61": [1.62, 4.32, 10.32], "O62": [8.36, 1.51, 7.41], "O63": [7.78, 8.47, 3.81], "O64": [10.22, 7.58, 2.89], "O65": [8.16, 10.44, 9.82], "O66": [10.25, 4.5, 9.85], "O67": [0.38, 8.89, 4.62], "O68": [3.64, 5.74, 10.38], "O69": [8.52, 2.85, 2.34], "O70": [0.92, 5.52, 1.83], "O71": [4.03, 4.3, 5.38], "O72": [4.33, 3.49, 8.84], "O73": [3.28, 6.74, 5.17], "O74": [3.1, 8.75, 10.64], "O75": [2.18, 5.53, 7.55], "O76": [7.44, 8.9, 7.27], "O77": [5.54, 0.32, 8.58], "O78": [3.28, 0.93, 7.07], "O79": [2.23, 7.81, 2.95], "O80": [1.09, 9.78, 1.73], "O81": [7.93, 3.86, 8.5], "O82": [5.6, 9.77, 0.94], "O83": [10.49, 6.39, 7.51], "O84": [9.42, 10.05, 5.62], "O85": [0.97, 7.19, 9.83], "O86": [3.13, 3.08, 2.04], "O87": [3.21, 1.14, 9.99], "O88": [0.48, 1.89, 1.13], "O89": [9.24, 7.21, 5.5], "O90": [3.11, 9.82, 5.07], "O91": [5.81, 7.92, 9.49], "O92": [5.99, 3.47, 3.66], "O93": [4.11, 1.82, 4.41], "O94": [7.49, 8.07, 1.14], "O95": [7.46, 5.83, 2.9], "O96": [3.5, 5.32, 2.93], "O97": [1.15, 2.55, 8.43], "O98": [0.75, 0.82, 6.42], "O99": [10.28, 9.09, 0.47], "O100": [5.37, 5.64, 8.01], "O101": [1.76, 3.19, 5.65], "O102": [7.83, 1.84, 4.92], "O103": [1.56, 8.43, 7.06], "O104": [5.03, 8.63, 3.61], "O105": [10.06, 3.75, 6.6], "Ag106": [10.34, 3.38, 2.45]}}, "gap_in_hse06_ev": 3.86, "gap_in_r2scan_ev": 2.68, "levels": [{"charges": "+3/+2", "above_valence_edge_in_hse06_ev": 0.82, "below_conduction_edge_in_hse06_ev": 3.04, "above_valence_edge_in_r2scan_ev": -0.26, "notes_on_hse06": ["Here the spin changes on the atoms beside the Ag, and hardly on the Ag itself."]}, {"charges": "+2/+1", "above_valence_edge_in_hse06_ev": 0.69, "below_conduction_edge_in_hse06_ev": 3.17, "above_valence_edge_in_r2scan_ev": -0.06, "notes_on_hse06": ["Here the spin changes on the atoms beside the Ag, and hardly on the Ag itself."]}, {"charges": "+1/0", "above_valence_edge_in_hse06_ev": null, "below_conduction_edge_in_hse06_ev": null, "notes_on_hse06": ["Here there is no value, as a carrier is spread over the cell at charge 0."]}, {"charges": "0/−1", "above_valence_edge_in_hse06_ev": null, "below_conduction_edge_in_hse06_ev": null, "notes_on_hse06": ["Here there is no value, as a carrier is spread over the cell at charge 0 and −1."]}, {"charges": "+3/+1", "above_valence_edge_in_hse06_ev": 0.76, "below_conduction_edge_in_hse06_ev": 3.11, "above_valence_edge_in_r2scan_ev": -0.16}], "vertical_levels": [{"from_charge": "+2", "to_charge": "+1", "above_valence_edge_in_hse06_ev": 2.32, "below_conduction_edge_in_hse06_ev": 1.54}, {"from_charge": "+1", "to_charge": "+2", "above_valence_edge_in_hse06_ev": -0.46, "below_conduction_edge_in_hse06_ev": 4.33, "notes_on_hse06": ["Here it lies within the valence band."]}], "states_in_hse06": [{"charge": "+3", "unpaired_electrons": 0, "carriers": "on or beside the defect", "lowest_of_the_charges_tried_at_fermi_levels": "below 0.76 eV", "formation_energy_in_r2scan_ev": -1.18, "correction_included_in_hse06_ev": 2.05, "bonds_of_the_added_Ag": "O at 2.35, O at 2.48 Å", "new_bonds_between_anions": ["O69–O102 at 1.50 Å"], "other_minima": [{"uncorrected_energy_over_this_in_hse06_ev": 0.51, "unpaired_electrons": 2}], "unpaired_electrons_tried_in_either_method": [0, 2], "starts": {"HSE06": 2, "r²SCAN": 28}, "largest_force_ev_per_angstrom": 0.024, "relaxed_positions_of_atoms_that_moved_over_0.15_angstrom": {"Ga8": [7.84, 10.56, 6.75], "Ga14": [7.66, 4.14, 3.62], "Ga18": [8.29, 3.52, 6.76], "Ga25": [0.37, 9.57, 6.46], "Ga26": [8.01, 0.74, 3.47], "Ga28": [5.56, 2.36, 5.31], "Ga30": [2.07, 1.58, 1.97], "O44": [8.42, 4.94, 5.19], "O50": [6.44, 3.51, 6.41], "O51": [10.05, 9.39, 7.67], "O52": [9.32, 10.35, 2.62], "O57": [5.98, 0.65, 5.87], "O62": [8.36, 1.67, 7.32], "O63": [7.78, 8.37, 3.66], "O65": [8.17, 10.46, 9.66], "O67": [0.24, 9.08, 4.7], "O69": [8.99, 3.17, 2.79], "O71": [4.12, 4.17, 5.38], "O83": [10.54, 6.54, 7.48], "O84": [8.82, 10.33, 5.23], "O89": [9.22, 7.37, 5.51], "O92": [6.03, 3.25, 3.68], "O95": [7.22, 5.8, 3.02], "O102": [8.66, 2.38, 4.02], "Ag106": [11.2, 3.35, 3.58]}}, {"charge": "+2", "unpaired_electrons": 1, "carriers": "on or beside the defect", "formation_energy_in_r2scan_ev": -1.44, "correction_included_in_hse06_ev": 1.17, "bonds_of_the_added_Ag": "O at 2.30, O at 2.34 Å", "atoms_with_most_spin": [{"atom": "O69", "spin": 0.68, "from_the_added_atom_angstrom": 2.3, "bonds": "Ga at 1.88, Ga at 2.03, Ag at 2.30 Å"}, {"atom": "O102", "spin": 0.31, "from_the_added_atom_angstrom": 3.3, "bonds": "Ga at 1.94, Ga at 2.03, Ga at 2.05, Ga at 2.12 Å"}], "other_minima": [{"uncorrected_energy_over_this_in_hse06_ev": 0.29, "unpaired_electrons": 1}], "unpaired_electrons_tried_in_either_method": [1], "starts": {"HSE06": 2, "r²SCAN": 21}, "largest_force_ev_per_angstrom": 0.034, "relaxed_positions_of_atoms_that_moved_over_0.15_angstrom": {"Ga8": [7.85, 10.52, 6.67], "Ga14": [7.68, 4.02, 3.62], "Ga25": [0.35, 9.57, 6.44], "Ga26": [8.13, 0.95, 3.49], "Ga30": [2.06, 1.59, 1.98], "O44": [8.44, 4.94, 5.15], "O51": [10.08, 9.35, 7.69], "O52": [9.35, 10.37, 2.65], "O57": [5.99, 0.56, 5.83], "O63": [7.77, 8.33, 3.7], "O67": [0.25, 9.06, 4.68], "O69": [8.8, 2.74, 2.83], "O84": [8.92, 10.35, 5.2], "O89": [9.25, 7.36, 5.51], "O102": [7.86, 2.36, 4.8], "Ag106": [10.9, 2.95, 3.75]}}, {"charge": "+1", "unpaired_electrons": 0, "carriers": "on or beside the defect", "lowest_of_the_charges_tried_at_fermi_levels": "above 0.76 eV", "formation_energy_in_r2scan_ev": -1.5, "correction_included_in_hse06_ev": 0.42, "bonds_of_the_added_Ag": "O at 2.21, O at 2.28 Å", "unpaired_electrons_tried_in_either_method": [0, 2], "starts": {"HSE06": 1, "r²SCAN": 19}, "largest_force_ev_per_angstrom": 0.041, "relaxed_positions_of_atoms_that_moved_over_0.15_angstrom": {"Ga8": [7.82, 10.54, 6.61], "Ga14": [7.77, 3.9, 3.55], "Ga25": [0.33, 9.57, 6.42], "Ga26": [8.16, 1.07, 3.44], "Ga28": [5.87, 2.3, 5.16], "Ga30": [2.08, 1.61, 1.98], "O44": [8.47, 4.91, 5.11], "O50": [6.25, 3.46, 6.57], "O51": [10.08, 9.33, 7.69], "O52": [9.33, 10.32, 2.63], "O57": [5.92, 0.53, 5.83], "O59": [6.39, 0.39, 3.1], "O63": [7.76, 8.28, 3.7], "O67": [0.24, 9.07, 4.67], "O69": [8.76, 2.68, 2.61], "O84": [8.92, 10.38, 5.16], "O95": [7.48, 5.65, 2.92], "O102": [7.77, 2.33, 4.92], "Ag106": [10.72, 2.7, 3.63]}}, {"charge": "0", "unpaired_electrons": 1, "carriers": "some spread over the cell", "bonds_of_the_added_Ag": "O at 2.27, O at 2.39 Å", "atoms_with_most_spin": [{"atom": "Ag106", "spin": 0.06}], "unpaired_electrons_tried_in_either_method": [1], "starts": {"HSE06": 2, "r²SCAN": 20}, "largest_force_ev_per_angstrom": 0.011, "relaxed_positions_of_atoms_that_moved_over_0.15_angstrom": {"Ga8": [7.82, 10.54, 6.61], "Ga14": [7.78, 3.9, 3.55], "Ga25": [0.33, 9.57, 6.42], "Ga26": [8.19, 1.08, 3.45], "Ga30": [2.07, 1.61, 1.98], "O44": [8.46, 4.9, 5.12], "O51": [10.08, 9.33, 7.69], "O52": [9.34, 10.32, 2.64], "O57": [5.93, 0.53, 5.82], "O59": [6.4, 0.4, 3.1], "O63": [7.76, 8.28, 3.71], "O67": [0.24, 9.06, 4.66], "O69": [8.78, 2.68, 2.6], "O84": [8.93, 10.38, 5.17], "O95": [7.5, 5.66, 2.92], "O102": [7.78, 2.33, 4.92], "Ag106": [10.81, 2.94, 3.59]}}, {"charge": "−1", "unpaired_electrons": 0, "carriers": "some spread over the cell", "bonds_of_the_added_Ag": "O at 2.32 Å", "unpaired_electrons_tried_in_either_method": [0], "starts": {"HSE06": 3, "r²SCAN": 22}, "largest_force_ev_per_angstrom": 0.042, "relaxed_positions_of_atoms_that_moved_over_0.15_angstrom": {"Ga8": [7.83, 10.54, 6.61], "Ga14": [7.79, 3.9, 3.53], "Ga25": [0.34, 9.57, 6.42], "Ga26": [8.2, 1.09, 3.44], "O44": [8.45, 4.9, 5.11], "O51": [10.08, 9.33, 7.69], "O52": [9.33, 10.31, 2.64], "O57": [5.94, 0.53, 5.82], "O59": [6.41, 0.4, 3.1], "O63": [7.76, 8.29, 3.72], "O67": [0.24, 9.05, 4.67], "O69": [8.76, 2.68, 2.57], "O84": [8.94, 10.38, 5.17], "O95": [7.5, 5.66, 2.91], "O102": [7.79, 2.33, 4.91], "Ag106": [10.86, 3.2, 3.42]}}]}